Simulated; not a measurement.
{"formula": "TaMnPt2", "space_group": "P4/mmm", "property": "orbital make-up of the electronic states", "method": {"name": "r²SCAN, with Löwdin's projections of the states", "program": "our DFT code", "known_error": "In our tests on 61 crystals, our DFT code and VASP agreed within 0.05 eV on a centre and 1 point on a share nine times in ten, but another choice of orbitals often changes a share by 10 to 60% of itself, and typically moves a centre by 0.1 eV, or by 0.3 for an early metal's d and 0.7 for a metal's p."}, "notes": ["Our DFT code projects the states on free atoms' orbitals, made orthogonal by Löwdin's method, and our own script averages over energy, so counts and shares are approximate.", "A shell's centre is the mean energy of the middle 80% of its filled states, over all its element's atoms, and its marks are the means around their 10% and 90% points. Its count includes its share of the bonds, so a formally empty shell has one too.", "Energies are from the Fermi level, and states are counted down to −12 eV, or −17 for Ta 5d. A shell may have gaps between its marks, so its centre is a mean and needn't be a level. Weight in a distant band can pull a mark far out, and the centre too.", "Densities of states are of both spins, and are converged to about 5%, except beside narrow peaks and in dips. Those at the Fermi level are averaged over about 0.1 eV, so beside a steep edge they take in its tail.", "The rest of the states lies in shells that aren't named, such as most elements' outer s, or in no orbital, as between the atoms. Most metals' empty p shells aren't projected on, so their neighbours' counts and shares take in part of that weight.", "These states are calculated without spin–orbit coupling, which would split Pt 5d and Ta 5d.", "The remaining notes are on the crystal's structure and ground state.", "The magnetic orders were compared without spin–orbit coupling, which is strong on Ta, and can change which is lowest.", "r²SCAN can give a metal moments that are too large, or that the real one lacks, and can choose the wrong order."], "caution": "The crystal's structure or ground state is in some doubt; see the notes after the results.", "values": {"filled_shells": {"Ta 5d": {"electrons_per_atom": 4.0, "centre_eV": -3.56, "lower_mark_eV": -6.6, "upper_mark_eV": -0.8}, "Mn 3d": {"electrons_per_atom": 5.7, "centre_eV": -2.68, "lower_mark_eV": -5.2, "upper_mark_eV": -1.0}, "Pt 5d": {"electrons_per_atom": 8.9, "centre_eV": -4.59, "lower_mark_eV": -6.6, "upper_mark_eV": -2.2}}, "states_at_the_fermi_level_per_eV_per_atom": 0.27, "mean_states_per_eV_per_atom_in_ranges_from_the_fermi_level": {"−1.5 to 0 eV": 0.55, "−0.3 to 0 eV": 0.24, "0 to 0.3 eV": 0.41, "0 to 1.5 eV": 0.94}, "shares_at_the_fermi_level_percent": {"Ta 5d": 32, "Mn 3d": 27, "Pt 5d": 26, "the rest": 15}, "states_at_the_fermi_level_per_eV_per_atom_of_its_element": {"Ta 5d": 0.35, "Mn 3d": 0.29, "Pt 5d": 0.14}}, "structure": {"cell": {"a": 3.895, "c": 3.969}, "sites": [["Ta", "1a", 0, 0, 0], ["Mn", "1c", 0.5, 0.5, 0], ["Pt", "2e", 0, 0.5, 0.5]], "relaxed_in": "r²SCAN", "starting_structure": "a calculated one from the Alexandria database"}, "ground_state": {"method": "r²SCAN", "program": "our DFT code", "energy_above_hull_meV_per_atom": 103, "magnetic_order": "ferrimagnetic"}, "notes_on_the_results": {"notes": ["Within 1.5 eV of the Fermi level the density of states, per eV and atom and averaged over about 0.1 eV, is highest (1.43) at +1.30 eV. Within 1.5 eV of the Fermi level it is lowest (0.23) at −0.10 eV.", "The remaining notes are on the crystal's structure and ground state.", "Another structure of this formula, one from Alexandria in space group I4/mmm, lies 66 meV per atom below the crystal."]}, "run_times": {"this_property": ["Our DFT code, r²SCAN single point with density of states (4 atoms, 9×9×9 k-mesh, 17×17×17 k-mesh for the density of states, spin-polarised): 87 s on 4 vCPUs (Intel Xeon)."]}}